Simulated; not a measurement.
{"formula": "Ni6IrPd", "space_group": "P4/mmm", "property": "magnetic moments under pressure", "method": {"name": "r²SCAN, from cells of slightly less and more volume with the shape and atoms relaxed, at 0 K", "program": "dft", "known_error": "In our tests of r²SCAN on three strongly magnetic metals, the net moment's fall with pressure was within 12% of the measured one in two of them, but three times too small in YFe₂, and in 29 crystals whose d ln m/d ln V was 1 or more, another meta-GGA found no magnetic order in half, and typically differed by a factor of two in the rest."}, "notes": ["The values leave out spin–orbit coupling.", "The remaining notes are on the crystal's structure and ground state.", "The magnetic orders were compared without spin–orbit coupling, which is strong on Ir, and can change which is lowest.", "r²SCAN can give a metal moments that are too large, or that the real one lacks, and can choose the wrong order."], "structure": {"cell": {"a": 3.603, "c": 7.209}, "sites": [["Ni", "1a", 0, 0, 0], ["Ni", "1b", 0, 0, 0.5], ["Ni", "4i", 0, 0.5, 0.2463], ["Ir", "1c", 0.5, 0.5, 0], ["Pd", "1d", 0.5, 0.5, 0.5]], "relaxed_in": "r²SCAN", "starting_structure": "a calculated one from the Alexandria database"}, "values": {"log_moment_slope_with_log_volume": 0.8, "hydrostatic_bulk_modulus_GPa": 222}, "ground_state": {"method": "r²SCAN", "program": "dft", "energy_above_hull_meV_per_atom": 32, "magnetic_order": "ferromagnetic"}, "notes_on_the_results": {"notes": ["With 2% less and more volume (steps of 0.02 in ln V), and the shape and atoms relaxed, in the same magnetic order, the pressure changes by +4.68 and −4.21 GPa, which is a bulk modulus of 222 GPa. Each 1% of volume changes a by 0.35% and c by 0.31%.", "The integral of the spin density's size, which is 0.90 μB per atom, changes by −1.55% when squeezed and by +1.64% when stretched, so d ln m/d ln V is 0.80. The net moment changes by −0.075 and +0.083 μB per formula unit."]}, "run_times": {"this_property": ["r²SCAN relaxation in a fixed cell, 7 runs (8 atoms, 968 k-points, spin-polarised): from 13 s (1 step) to 39 s (3 steps) on 16 vCPUs (Intel Xeon), summing to 3.0 min."]}}